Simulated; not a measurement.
{"formula": "C30H24Mo4N6Ni2O14", "space_group": "P-1", "property": "effective masses", "method": {"name": "r²SCAN+rVV10 without spin–orbit coupling or phonons, as the bare bands' conductivity masses, averaged over each edge's carriers at 300 K", "program": "The DFT code and BoltzTraP2 26.3.1"}, "notes": ["A carrier's mass is the harmonic mean over directions.", "The distance to the next band is the least at one k-point, among the states within 0.1 eV of the edge.", "A density-of-states mass is that of one band with both spins which would hold as many carriers.", "The moments are held in their order, which a real crystal may have lost at 300 K. Another order, even of nearly the same energy, can halve or double a heavy mass.", "Values are capped at 50 mₑ. A heavier mass is only rough, and the interpolation's noise can make it far too light.", "Coordinates of k are in the reciprocal axes of the conventional cell.", "The remaining notes are on the crystal's structure and ground state.", "Without a U, the gap in r²SCAN+rVV10 of a compound with moments on an open d shell can be several times too narrow.", "r²SCAN+rVV10 can choose the wrong magnetic order, or give one to a crystal that really has none."], "caution": "Some of these results are doubtful; see the notes after them.", "values": {"electron_mass_mₑ": 5.6, "electron_masses_by_direction_mₑ": {"at 5° from the normal to the bc plane": 2.5, "at 7° from b": 8.1, "at 4° from c": "over 50"}, "electron_density_of_states_mass_mₑ": 3.9, "effective_density_of_conduction_states_at_300_K_per_cm3": 1.9e+20, "conduction_bottom_at": "zone-boundary point k = (0, 0.5, 0)", "distance_to_the_next_conduction_band_of_its_spin_eV": 0.06, "distance_to_the_conduction_bottom_of_the_other_spin_eV": 0.02, "hole_mass_mₑ": 9.1, "hole_masses_by_direction_mₑ": {"at 4° from c": 4.3, "at 4° from a": 11, "normal to the ac plane": "over 50"}, "hole_density_of_states_mass_mₑ": 4.1, "effective_density_of_valence_states_at_300_K_per_cm3": 2.1e+20, "valence_top_at": "zone-boundary point k = (0, 0.5, 0)", "distance_to_the_next_valence_band_of_its_spin_eV": 0.13, "distance_to_the_valence_top_of_the_other_spin_eV": 0.32}, "structure": {"cell": {"a": 7.085, "b": 10.976, "c": 11.191, "alpha": 98.16, "beta": 90.25, "gamma": 105.71}, "sites": [["N", "2i", 0.0023, 0.276, 0.297], ["N", "2i", 0.1848, 0.1874, 0.0081], ["N", "2i", 0.2219, 0.1634, 0.5477], ["H", "2i", 0.0421, 0.7291, 0.9713], ["H", "2i", 0.0408, 0.2566, 0.6423], ["H", "2i", 0.0764, 0.5919, 0.3699], ["H", "2i", 0.1871, 0.6125, 0.6751], ["H", "2i", 0.1639, 0.4911, 0.028], ["H", "2i", 0.212, 0.1772, 0.2711], ["H", "2i", 0.3041, 0.4529, 0.7142], ["H", "2i", 0.2948, 0.7277, 0.4803], ["H", "2i", 0.3407, 0.6661, 0.0182], ["H", "2i", 0.4321, 0.1232, 0.9921], ["H", "2i", 0.4269, 0.0825, 0.4655], ["H", "2i", 0.4911, 0.3671, 0.3152], ["Ni", "1a", 0, 0, 0], ["Ni", "1b", 0, 0, 0.5], ["Mo", "2i", 0.2537, 0.9086, 0.7259], ["Mo", "2i", 0.2568, 0.8967, 0.2243], ["C", "2i", 0.0334, 0.6101, 0.6754], ["C", "2i", 0.1147, 0.29, 0.0183], ["C", "2i", 0.114, 0.5025, 0.3507], ["C", "2i", 0.1901, 0.2655, 0.6163], ["C", "2i", 0.1888, 0.2712, 0.2938], ["C", "2i", 0.232, 0.4132, 0.0167], ["C", "2i", 0.3096, 0.4991, 0.3486], ["C", "2i", 0.3383, 0.3755, 0.6551], ["C", "2i", 0.3451, 0.3798, 0.3185], ["C", "2i", 0.3784, 0.2072, 0.9971], ["C", "2i", 0.4058, 0.1682, 0.5177], ["C", "2i", 0.4343, 0.435, 0.0024], ["C", "2i", 0.4384, 0.7246, 0.4498], ["C", "2i", 0.4704, 0.6166, 0.3803], ["C", "2i", 0.4944, 0.6728, 0.0065], ["O", "2i", 0.1181, 0.9558, 0.8457], ["O", "2i", 0.1359, 0.9641, 0.3415], ["O", "2i", 0.173, 0.9074, 0.5754], ["O", "2i", 0.1645, 0.7326, 0.2055], ["O", "2i", 0.2122, 0.9499, 0.089], ["O", "2i", 0.3872, 0.8022, 0.7471], ["O", "2i", 0.4748, 0.0616, 0.7403]], "relaxed_in": "r²SCAN+rVV10", "starting_structure": "a measured one from the Crystallography Open Database"}, "ground_state": {"method": "r²SCAN+rVV10", "program": "dft", "energy_above_hull_meV_per_atom": 188, "magnetic_order": "ferromagnetic", "kind_of_order_is_decided_in_this_method": false}, "notes_on_the_results": {"notes": ["Electrons, whose edge lies at the zone-boundary point k = (0, 0.5, 0): 2.50 mₑ at 5° from the normal to the bc plane, 8.14 at 7° from b and 68 at 4° from c, with a harmonic mean of 5.59. Their density-of-states mass, that of one band with both spins which would hold as many carriers as all their valleys do, is 3.87 mₑ. At the edge's own wavevector, the next band of its spin lies 0.21 eV higher. Among the states within 0.1 eV of the edge, that vertical distance falls to about 0.06 eV. The other spin's edge lies about 0.02 eV higher.", "Holes, whose edge lies at the zone-boundary point k = (0, 0.5, 0): 4.30 mₑ at 4° from c, 10.6 at 4° from a and 460 normal to the ac plane, with a harmonic mean of 9.10. Their density-of-states mass, that of one band with both spins which would hold as many carriers as all their valleys do, is 4.06 mₑ. At the edge's own wavevector, the next band of its spin lies 0.26 eV lower. Among the states within 0.1 eV of the edge, that vertical distance falls to about 0.13 eV. The other spin's edge lies about 0.32 eV lower.", "The gap of these bands, 1.96 eV, is well under HSE06's, 3.42, but HSE06 can overstate the gaps of such compounds, so either may be the nearer.", "The remaining notes are on the crystal's structure and ground state.", "The magnetic order is undecided, since the lowest states are too close to rank with confidence."], "on_the_method": {"known_error": "We have no test on magnets or on bands as narrow as its electrons' and holes', whose masses depend strongly on the functional, and whose real carriers often hop as small polarons."}}, "run_times": {"this_property": ["r²SCAN+rVV10 single point with band energies, 7 runs (80 atoms, 48 k-points, spin-polarised): from 83 s (bands at 37 k-points) to 3.8 min (bands at 160 k-points) on 16 vCPUs (AMD EPYC), summing to 21 min.", "BoltzTraP2, band interpolation and Boltzmann transport (80 atoms, 12 bands, 292 irreducible k-points): 5 s on 4 vCPUs (AMD EPYC).", "Together these used 5.6 vCPU-hours."]}}